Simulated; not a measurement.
{"formula": "Na2Mn3Cl8", "space_group": "C2/m", "property": "band gap", "method": {"name": "HSE06, without phonons or spin–orbit coupling", "program": "dft"}, "notes": ["Whether the gap is direct is judged in the zone of the magnetic cell, which is twice as large as the crystal's primitive cell and folds its bands.", "Excitations within a partly filled d shell can absorb light far below this gap.", "The remaining notes are on the crystal's structure and ground state.", "r²SCAN+U can choose the wrong magnetic order, or give one to a crystal that really has none."], "values": {"band_gap_eV": 5.14, "gap_type": "direct", "least_direct_gap_eV": 5.14, "sizes_of_the_largest_moments_within_atomic_spheres_μB": {"Mn": 4.51}}, "structure": {"cell": {"a": 13.761, "b": 7.509, "c": 6.434, "beta": 108.05}, "sites": [["Na", "4i", 0.2668, 0, 0.8451], ["Mn", "2a", 0, 0, 0], ["Mn", "4h", 0, 0.2612, 0.5], ["Cl", "4i", 0.1066, 0, 0.4063], ["Cl", "4i", 0.3881, 0, 0.5707], ["Cl", "8j", 0.1104, 0.2328, 0.8974]], "relaxed_in": "r²SCAN+U (U = 1.7 eV on Mn)", "starting_structure": "a calculated one from the Alexandria database"}, "ground_state": {"method": "r²SCAN+U", "program": "dft", "energy_above_hull_meV_per_atom": 6, "band_gap_eV": 4.34, "magnetic_order": "antiferromagnetic"}, "notes_on_the_results": {"on_the_method": {"known_error": "We have no test on such salts of divalent manganese, and in our tests on ten ionic halides without moments, to which it gave 4 to 6 eV, HSE06 was 1.1 to 2.6 eV narrower than the measured band gap."}}, "run_times": {"this_property": ["HSE06 single point with band energies (26 atoms, 12 k-points, bands at 7 k-points, spin-polarised): 55 s on 32 vCPUs (Intel Xeon)."]}}